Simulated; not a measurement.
{"formula": "La2CrN4", "space_group": "Pnma", "property": "surface energy and band edges", "of": {"face": "(0 0 1)", "termination": "La, with 2 N at 0.49 Å beneath it as cut"}, "method": {"name": "r²SCAN on a slab, with HSE06 for the band edges that are marked so", "program": "dft", "known_error": "In our tests on ten faces, ionisation energies were on average 0.4 eV off in HSE06 and 0.8 in r²SCAN, and up to 1.1 and 1.7 too low (MgO), and seven faces' affinities 0.3 and 0.4 eV off on average, and up to 0.9 and 1.2; the surface energy is untested."}, "notes": ["The cut breaks 14.8 La–N (2.61 Å) bonds per nm², besides 14.8 La–La (3.78 to 3.84 Å) and 4.9 La–N (3.40 Å) contacts, for the two new faces together.", "The slab is bare and stoichiometric. A learned potential (PET-OMat) chose its cut and starting positions, from which r²SCAN relaxed it, with its middle held. A reconstruction may have been missed.", "The remaining notes are on the crystal's structure and ground state.", "The gap in r²SCAN is typically 20 to 30% too narrow, by our tests."], "values": {"surface_energy_J_per_m2": 0.93, "ionisation_energy_eV": 3.19, "electron_affinity_eV": 1.46, "ionisation_energy_hse06_eV": 3.52, "electron_affinity_hse06_eV": 1.07, "gap_at_face_eV": 1.74, "tensile_surface_stress_averaged_over_directions_N_per_m": 0.3, "outer_atoms_move_out_from_slab_middle_A": {"La": -0.21}}, "structure": {"cell": {"a": 7.3, "b": 5.552, "c": 10.063}, "sites": [["La", "4c", 0.0169, 0.25, 0.1901], ["La", "4c", 0.3452, 0.25, 0.9242], ["Cr", "4c", 0.2745, 0.25, 0.5742], ["N", "4c", 0.0087, 0.25, 0.912], ["N", "4c", 0.2093, 0.25, 0.4086], ["N", "8d", 0.1786, 0.5026, 0.6417]], "relaxed_in": "r²SCAN", "starting_structure": "a calculated one from the Alexandria database", "slab": {"atoms": 84, "thickness_A": 30.2, "surface_cell": {"a": 5.55, "b": 7.3, "gamma": 90.0}}}, "ground_state": {"method": "r²SCAN", "program": "dft", "energy_above_hull_meV_per_atom": 0, "magnetic_order": "none"}, "run_times": {"this_property": ["The learned potential PET-OMat, first guess at the structure, which DFT may not use (28 atoms): 7 s on 4 vCPUs (AMD EPYC).", "The learned potential PET-OMat, screening and relaxations of candidate slabs, 3 runs (at most 128 atoms): from 3.1 min (1 face) to 14 min (13 faces) on 16 vCPUs (AMD EPYC), summing to 21 min.", "r²SCAN relaxation in a fixed cell, 6 runs (cell with vacuum): from 35 s (56 atoms, 6 k-points, 6 steps) to 2.0 min (84 atoms, 9 k-points, 5 steps) on 16 vCPUs (Intel Xeon), summing to 7.6 min.", "r²SCAN single point, 6 runs (cell with vacuum): from 40 s (56 atoms, 8 k-points) to 1.7 min (84 atoms, 8 k-points) on 16 vCPUs (Intel Xeon), summing to 5.8 min.", "r²SCAN single point, 6 runs: from 54 s (28 atoms, 36 k-points) to 1.9 min (56 atoms, 6 k-points, cell with vacuum) on 4 vCPUs (Intel Xeon), summing to 8.2 min.", "r²SCAN single point with band energies, 3 runs (84 atoms, cell with vacuum): from 2.7 min (12 k-points, bands at 22 k-points) to 3.4 min (8 k-points, bands at 18 k-points) on 16 vCPUs (Intel Xeon), summing to 8.9 min.", "r²SCAN single point with band energies, 2 runs (28 atoms, bands at 1 k-point): 26 s (16 k-points) and 28 s (24 k-points) on 4 vCPUs (Intel Xeon).", "HSE06 single point with band energies (28 atoms, 24 k-points, bands at 2 k-points): 62 s on 16 vCPUs (Intel Xeon).", "HSE06 single point, 3 runs (56 atoms, cell with vacuum): from 3.0 min (3 k-points) to 5.8 min (6 k-points) on 16 vCPUs (Intel Xeon), summing to 12 min.", "Together these used 16 vCPU-hours.", "These runs were for 3 cuts of its faces together."]}}